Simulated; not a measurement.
{"material": "amorphous Hf₅₃Sc₂₇Si₁₁Zr₉ oxide", "family": "amorphous high-κ oxides", "design": {"base": "Hf", "second": "Si", "second_percent": 11, "third": "Zr", "third_percent": 9, "fourth": "Sc", "fourth_percent": 27, "nitrogen": 0}, "nominal_atomic_percent": {"Hf": 18.5, "O": 65.1, "Sc": 9.42, "Si": 3.84, "Zr": 3.14}, "method": "One cell of this glass, which learned potentials quenched from the melt and DFT then relaxed. One cell's values scatter about the glass's. Springs kept the hot anions from pairing. So fast a quench leaves more disorder than a real glass has, and the composition may really crystallise or unmix. VASP then calculated the cells in r²SCAN+rVV10 at one k-point, without spin. A cell counts as relaxed if no force is over 0.15 eV/Å. A learned potential proposes how the ions follow a strain or a field, and directions in which it slides are pinned. That can leave one cell's modulus a fifth too high. The moduli are Voigt's averages, an upper bound. Neighbours are counted within 1.32 times the cation's usual distance to its three nearest anions, and their means are over the cations. The mean bond length averages each kind of bond's median. The formation energy is from the elements' crystals and molecules, whose runs had their own cutoff and k-meshes, with no correction. The electrons' responses are plain r²SCAN's. The spectrum is of independent electrons on a finer mesh, with the empty bands raised by HSE06's shift. Tauc's line is fitted where α is 30,000 to 200,000 per cm, and no gap is given where it ends well below the cells' lowest transitions. The index is at 633 nm, from ε∞ in a finite field, with that spectrum's dispersion.", "check_against_measurements": {"summary": "Against measurements on dense films and bulk glasses of oxides and oxynitrides, this method's mean error, and its root-mean-square error in a change, were: density 1% low and 5% (45 cases); Young's modulus 18% low and 21% (29 cases); index 1% high and 3% (34 cases); dielectric constant κ 3% low and 37% (76 cases); Tauc gap 13% low and 23% (31 cases, and 1 with no value). Over amorphous materials of all sorts, they were 1% high and 2% for 50 bond lengths, and 1% high and 13% for 53 coordination numbers. No formation energy or thermal conductivity was compared.", "properties": {"density": {"bar": "met", "least_change_taken_as_resolved": "12%"}, "Young's modulus": {"bar": "missed, with an error in a change of 21% (23% among films), against a bar of 11% and 64% for predicting no change", "least_change_taken_as_resolved": "26%"}, "refractive index": {"bar": "missed, with an error in a change of 4.1% among films, against a bar of 3.5% and 19% for predicting no change", "least_change_taken_as_resolved": "7%"}, "dielectric constant κ": {"bar": "missed, with an error in a change of 37% (45% among films), against a bar of 15% and 90% for predicting no change", "least_change_taken_as_resolved": "57%"}, "Tauc gap": {"bar": "missed, with an error in a change of 23%, against a bar of 9% and 39% for predicting no change", "least_change_taken_as_resolved": "26%"}, "mean bond length": {"bar": "missed, with an error in a change of 2.7% among films, against a bar of 2% and 22% for predicting no change", "least_change_taken_as_resolved": "4%"}, "mean coordination number": {"bar": "missed, with an error in a change of 13% (15% among films), against a bar of 10% and 69% for predicting no change", "least_change_taken_as_resolved": "17%"}}}, "atoms_in_the_cell": {"Hf": 18, "O": 64, "Sc": 8, "Si": 4, "Zr": 4}, "density_g_per_cm3": 7.22, "youngs_modulus_gpa": 135.222, "mean_coordination": 6.176, "mean_bond_length_angstrom": 2.084, "formation_energy_ev_per_atom": -3.64, "static_dielectric_constant": 19.49, "refractive_index": 2.068, "tauc_gap_ev": 5.447, "bulk_modulus_gpa": 119.347, "shear_modulus_gpa": 51.565, "electronic_dielectric_constant": 4.153, "hse06_gap_between_levels_at_gamma_ev": 4.92, "failures": [], "structure_from_the_learned_potential": {"cubic_cell_side_angstrom": 10.539, "positions_angstrom": {"Hf": [[2.144, 1.016, 5.549], [7.498, 7.146, 2.436], [2.437, 8.035, 10.041], [7.524, 9.819, 7.345], [2.225, 4.426, 5.622], [7.405, 0.168, 3.337], [3.83, 10.246, 8.276], [10.53, 2.133, 3.21], [5.872, 0.979, 0.243], [7.245, 6.853, 6.318], [4.774, 6.185, 4.561], [1.12, 9.525, 2.653], [10.063, 5.472, 4.182], [4.415, 9.309, 1.985], [8.814, 9.858, 0.567], [8.119, 2.246, 5.681], [8.709, 2.014, 9.023], [3.743, 2.915, 8.56]], "O": [[3.29, 8.232, 8.193], [7.917, 3.763, 9.692], [8.209, 5.478, 7.515], [1.439, 2.755, 4.69], [9.525, 2.996, 7.212], [5.714, 7.67, 1.516], [3.097, 9.584, 3.616], [2.697, 2.345, 10.234], [0.526, 5.381, 5.992], [6.409, 3.213, 5.37], [9.822, 0.202, 9.518], [2.537, 9.201, 1.194], [6.783, 0.647, 5.212], [6.19, 7.74, 7.965], [4.23, 6.95, 10.095], [0.781, 0.222, 4.253], [3.131, 1.362, 7.415], [9.615, 3.262, 1.838], [0.76, 1.162, 7.057], [1.734, 3.657, 7.554], [0.674, 8.287, 6.458], [5.467, 10.094, 7.175], [0.211, 2.503, 9.32], [8.998, 1.198, 4.158], [4.141, 4.155, 4.203], [1.653, 6.539, 1.027], [4.158, 1.548, 4.854], [4.447, 0.791, 1.672], [6.715, 6.537, 4.2], [5.589, 5.734, 6.373], [8.192, 7.858, 0.497], [9.554, 5.752, 9.552], [10.192, 0.536, 1.706], [3.066, 6.204, 5.95], [1.461, 5.137, 3.414], [9.344, 6.233, 2.395], [6.822, 5.2, 1.757], [0.726, 8.031, 3.862], [5.758, 9.517, 3.492], [7.559, 1.421, 7.572], [8.901, 8.181, 7.825], [6.902, 1.994, 2.603], [1.731, 1.742, 1.981], [3.982, 3.531, 6.534], [6.911, 10.08, 1.378], [7.372, 8.737, 5.651], [0.727, 7.595, 9.125], [0.012, 8.784, 0.981], [5.006, 1.403, 9.03], [5.417, 3.057, 0.582], [3.42, 6.829, 3.09], [4.398, 4.735, 8.94], [9.321, 10.302, 6.529], [7.323, 9.842, 9.443], [2.979, 9.828, 6.199], [3.418, 4.692, 1.535], [9.104, 6.812, 5.336], [1.917, 10.153, 9.372], [6.766, 6.009, 9.759], [8.569, 8.977, 3.129], [9.275, 3.689, 4.472], [7.881, 1.545, 0.231], [4.755, 9.607, 10.245], [4.546, 8.023, 5.312]], "Sc": [[9.58, 8.824, 5.102], [4.442, 6.54, 7.871], [5.133, 5.188, 0.318], [10.18, 6.873, 0.551], [10.18, 6.649, 7.546], [2.372, 8.092, 5.243], [3.531, 2.634, 1.575], [0.161, 9.566, 7.917]], "Si": [[2.454, 5.805, 2.256], [8.068, 5.286, 9.122], [0.5, 2.633, 7.69], [4.823, 3.033, 5.224]], "Zr": [[1.101, 1.086, 0.05], [7.665, 3.385, 1.461], [6.29, 8.101, 10.019], [4.941, 10.005, 5.233]]}}, "structure_relaxed_by_dft": {"cubic_cell_side_angstrom": 10.528, "positions_angstrom": {"Hf": [[2.132, 1.004, 5.549], [7.494, 7.14, 2.421], [2.424, 8.027, 10.023], [7.501, 9.811, 7.348], [2.224, 4.417, 5.613], [7.392, 0.165, 3.339], [3.815, 10.235, 8.261], [10.518, 2.117, 3.22], [5.87, 0.97, 0.228], [7.243, 6.866, 6.298], [4.778, 6.18, 4.551], [1.121, 9.482, 2.652], [10.064, 5.488, 4.18], [4.419, 9.29, 1.981], [8.809, 9.847, 0.586], [8.104, 2.237, 5.673], [8.695, 1.993, 9.013], [3.729, 2.916, 8.546]], "O": [[3.276, 8.216, 8.169], [7.897, 3.747, 9.666], [8.198, 5.481, 7.49], [1.426, 2.743, 4.699], [9.509, 2.981, 7.202], [5.713, 7.661, 1.505], [3.088, 9.562, 3.615], [2.69, 2.346, 10.237], [0.531, 5.384, 5.993], [6.399, 3.223, 5.36], [9.818, 0.198, 9.527], [2.542, 9.177, 1.193], [6.758, 0.662, 5.206], [6.196, 7.754, 7.938], [4.226, 6.947, 10.076], [0.766, 0.185, 4.26], [3.121, 1.37, 7.399], [9.613, 3.231, 1.824], [0.763, 1.153, 7.076], [1.732, 3.656, 7.553], [0.663, 8.296, 6.451], [5.457, 10.083, 7.168], [0.201, 2.506, 9.324], [8.993, 1.173, 4.169], [4.126, 4.154, 4.196], [1.653, 6.532, 1.025], [4.143, 1.548, 4.85], [4.45, 0.784, 1.669], [6.713, 6.553, 4.187], [5.59, 5.736, 6.363], [8.187, 7.853, 0.489], [9.537, 5.738, 9.538], [10.189, 0.518, 1.722], [3.069, 6.196, 5.933], [1.463, 5.128, 3.41], [9.335, 6.223, 2.388], [6.818, 5.205, 1.742], [0.732, 7.981, 3.861], [5.754, 9.492, 3.49], [7.532, 1.424, 7.563], [8.883, 8.187, 7.816], [6.903, 1.998, 2.624], [1.74, 1.742, 2.002], [3.977, 3.538, 6.527], [6.894, 10.07, 1.386], [7.381, 8.755, 5.623], [0.717, 7.584, 9.105], [0.025, 8.764, 0.972], [4.977, 1.404, 9.022], [5.425, 3.048, 0.586], [3.427, 6.827, 3.081], [4.401, 4.733, 8.926], [9.304, 10.315, 6.537], [7.301, 9.859, 9.447], [2.978, 9.82, 6.2], [3.422, 4.687, 1.532], [9.106, 6.827, 5.337], [1.919, 10.138, 9.367], [6.757, 6.01, 9.732], [8.581, 8.978, 3.096], [9.275, 3.689, 4.458], [7.878, 1.534, 0.243], [4.747, 9.595, 10.227], [4.55, 8.014, 5.312]], "Sc": [[9.578, 8.852, 5.092], [4.437, 6.535, 7.854], [5.121, 5.189, 0.313], [10.166, 6.853, 0.548], [10.171, 6.645, 7.527], [2.372, 8.075, 5.258], [3.542, 2.623, 1.59], [0.154, 9.564, 7.92]], "Si": [[2.455, 5.799, 2.252], [8.052, 5.27, 9.098], [0.496, 2.634, 7.694], [4.815, 3.032, 5.216]], "Zr": [[1.106, 1.092, 0.069], [7.657, 3.374, 1.459], [6.285, 8.094, 9.998], [4.935, 10.003, 5.224]]}}, "run_times": ["melt and quench on the learned potential PET-MAD-S 1.6 (with VASP's single points, to correct its pressure), 6 runs (98 to 103 atoms): 5,560 to 14,173 s each on 4 vCPUs (AMD EPYC).", "r²SCAN+rVV10 relaxation in VASP, 6 runs (98 to 103 atoms): 324 to 879 s each on 16 vCPUs (AMD EPYC, Intel Xeon).", "r²SCAN response to a field in VASP, 4 runs (98 to 103 atoms): 1,963 to 2,971 s each on 16 vCPUs (AMD EPYC).", "r²SCAN+rVV10 force constants in VASP, 4 runs (98 to 103 atoms): 555 to 970 s each on 16 vCPUs (AMD EPYC, Intel Xeon).", "r²SCAN+rVV10 elastic constants in VASP, with no result: 1,786 s on 16 vCPUs (AMD EPYC).", "HSE06 levels in VASP, 4 runs (98 to 103 atoms): 252 to 383 s each on 16 vCPUs (AMD EPYC).", "r²SCAN optical spectrum in VASP, 4 runs (98 to 103 atoms): 527 to 1,018 s each on 16 vCPUs (AMD EPYC, Intel Xeon).", "r²SCAN+rVV10 elastic constants in VASP, 5 runs (98 to 103 atoms): 860 to 3,329 s each on 16 vCPUs (AMD EPYC, Intel Xeon)."]}